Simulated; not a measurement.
{"formula": "Yb2Cu2O5", "space_group": "Pna2_1", "property": "magnetic ground state among collinear orders", "method": {"name": "r²SCAN", "program": "dft", "known_error": "On compounds of Ce, Yb and the actinides in our tests, it told rightly whether a magnet has a net moment or is an antiferromagnet in 29 of 41, and gave moments to 30 of 43 that have no magnetic order. Its competing phases and elements may have used any of our builds. Put on one zero, their energies agreed within 0.13 meV per atom in nine of ten, but about one magnetic run in fifty ended in another state."}, "notes": ["The moments are spins alone, and a site's is that within a sphere whose radius is about 0.4 of its atom's shortest bond.", "A label such as Yb1 counts that element's sites, in the structure's order.", "The values with spin–orbit coupling rest on a further run, with no atom moved and the spins started along c. All the others leave it out.", "r²SCAN binds trivalent Yb too weakly, by about 0.6 eV for each Yb atom beyond its usual error, and divalent YbCl₂ by 0.4, in our tests against measurement. It also puts Yb's filled 4f levels too high, which narrows the gap of a compound of divalent Yb or closes it. r²SCAN binds monovalent Cu in oxides too weakly against divalent Cu and the metal, by about 0.1 eV for each Cu atom in our test against measurement. So it makes Cu₂O unstable against CuO and Cu, though the real one is stable.", "Beside the open 4f shell of trivalent Ce, Eu or Yb, the gap in r²SCAN usually opens at the 4f levels, and was 4 to 8 times too narrow in our tests on five oxides."], "caution": "Some of these results are doubtful; see the notes after them.", "values": {"magnetic_order": "ferrimagnetic", "kind_of_order_is_decided_in_this_method": true, "net_moment_μB_per_formula_unit": 0.0, "site_moments_μB": {"Yb1": 0.88, "Yb2": 0.88, "Cu1": -0.61, "Cu2": -0.61, "O1": -0.13, "O2": -0.05, "O3": -0.16, "O4": -0.05, "O5": -0.13}, "with_spin_orbit": {"sizes_of_spin_moments_μB": {"Yb": 0.81, "Cu": 0.61, "O": {"from": 0.05, "to": 0.16}}, "net_spin_moment_μB_per_formula_unit": 0.16}, "without_it_on_the_same_k_points": {"sizes_of_spin_moments_μB": {"Yb": 0.88, "Cu": 0.61, "O": {"from": 0.05, "to": 0.16}}, "net_spin_moment_μB_per_formula_unit": 0.0}, "list_of_orders": [{"order": "the ground state's order (spins opposed in none of the Cu1–Cu2 pairs at 2.84 Å, none at 5.65 Å, none of the Yb1–Yb2 pairs at 3.73 Å and all of the Cu2–Yb2 pairs at 3.10 Å)", "energy_meV_per_magnetic_atom": -6.4}, {"order": "spins opposed in all of the Cu1–Cu2 pairs at 2.84 Å, all at 5.65 Å, all of the Yb1–Yb2 pairs at 3.73 Å and none of the Cu2–Yb2 pairs at 3.10 Å", "energy_meV_per_magnetic_atom": -4.1}, {"order": "spins opposed in none of the Cu1–Cu2 pairs at 2.84 Å, all at 5.65 Å, none of the Yb1–Yb2 pairs at 3.73 Å and none of the Cu2–Yb2 pairs at 3.10 Å", "energy_meV_per_magnetic_atom": -3.5}, {"order": "parallel spins", "energy_meV_per_magnetic_atom": 0}]}, "structure": {"cell": {"a": 10.724, "b": 3.441, "c": 12.279}, "sites": [["Yb", "4a", 0.0424, 0.2187, 0], ["Yb", "4a", 0.2078, 0.219, 0.3304], ["Cu", "4a", 0.011, 0.3429, 0.717], ["Cu", "4a", 0.2385, 0.1521, 0.6139], ["O", "4a", 0.073, 0.28, 0.5662], ["O", "4a", 0.0768, 0.726, 0.3558], ["O", "4a", 0.1247, 0.3326, 0.1653], ["O", "4a", 0.1734, 0.7203, 0.9751], ["O", "4a", 0.1764, 0.2148, 0.7651]], "relaxed_in": "r²SCAN", "starting_structure": "a measured one from the Crystallography Open Database"}, "ground_state": {"method": "r²SCAN", "program": "dft", "energy_above_hull_meV_per_atom": 29}, "notes_on_the_results": {"notes": ["By their coarse meshes of k-points, the list's energies can be several meV off.", "Spins are parallel out to 2.83 Å, and opposed in all of the Cu2–Yb2 pairs at 3.10 Å and in all of the Cu2–Yb1 pairs at 3.11 Å.", "This is the lowest state found from 75 collinear starts. The list's distances and energies, per Yb or Cu atom, are from rougher runs with fewer k-points, on the structure relaxed from parallel spins. With the two compared states relaxed and with the full k-points, this state lies 7.3 meV per Yb or Cu atom below parallel spins. The list leaves out further states, from −3.5 up.", "The ground state's band edges weren't searched for again with spin–orbit coupling, so its gap with that may be too wide."]}}